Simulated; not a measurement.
{"material": "amorphous SiO₂/largely crystalline HfO₂ with an oxide layer of 50% Tb and 50% Tm", "family": "dipole layers between amorphous silica and largely crystalline hafnia", "design": {"dopant": "Tb", "codopant": "Tm", "share": 50}, "added_cations_1e14_per_cm2": {"Tb": 3.63, "Tm": 3.63}, "method": "Learned potentials made this structure. NEP89 quenched the two films, and PET-MAD relaxed them, and then, with every mass set to 25 u, melted the middle of the stack at 5000 K, held it at 3200 K for 4.5 ps, cooled it to 1400 K in 9 ps and then to 100 K, and relaxed it. r²SCAN in our DFT code at 500 eV (PAW, Γ point, dipole correction) then relaxed it for up to 12 steps, towards 0.12 eV/Å. Atoms tagged 0 stayed where the potentials put them, and those tagged 2 moved as one body. The undoped stacks' and crystalline oxides' values were calculated beforehand in our DFT code, with the same PAW files. A threshold shift is the vacuum step of a blank, which is the same stack with a layer of HfO₂, less this stack's. The learned potential is poor for open 4f shells, so it melted Y in place of Tb, and only the DFT relaxation tells the two apart. There Tb is trivalent, with its 4f electrons held in the core, so their levels are left out of the gap. The learned potential is poor for open 4f shells, so it melted Lu in place of Tm, and only the DFT relaxation tells the two apart. There Tm is trivalent, with its 4f electrons held in the core, so their levels are left out of the gap.", "check_against_measurements": "This method missed its check: for six elements, differences between mean shifts were 0.32 V off, where 0.25 was allowed and predicting no change gives 0.44. That supports a large change's direction, and not its size. The other quantities are unchecked. No measured shift was compared for Tb. No measured shift was compared for Tm.", "limits": "There is no silicon channel, gate metal or fixed charge, and the layer was put at the interface by hand. The potentials have no explicit long-range electrostatics. PET-MAD's energies favour large dipoles more than r²SCAN's do, so it probably exaggerates differences between layers. The slab's free faces can set its gap. The melt's height is fixed by an assumed volume for each oxide, which the added thickness mostly repeats.", "note": "This is one small glass. Its step scatters from glass to glass by 0.6 to 1.2 V, depending on the layer, so only the mean of many is a prediction. A state's shares are as our DFT code divides it among the atoms, and another division would give other shares.", "caution": "Some of these results are doubtful; see the notes after them.", "zero_of_the_shifts": "The blank only adds HfO₂ to HfO₂, which should shift nothing, yet its vacuum step lies 0.26 ± 0.05 V from that of the stack with no layer, for an unknown cause. So the zero of these shifts is unsure by about that much, and those from the blank were mostly more negative than the measured ones.", "threshold_shift_of_all_cells_V": {"mean": -0.295, "standard_error": 0.077, "cells": 128, "mean_from_the_stack_with_no_layer": -0.03}, "r2SCAN": {"vacuum_step_hafnia_less_silica_eV": -0.822, "slab_gap_eV": 4.403, "highest_filled_state_shares": {"O": 0.95, "Si": 0.0, "Hf": 0.05, "Tb": 0.0, "Tm": 0.0}, "lowest_empty_state_shares": {"O": 0.55, "Si": 0.02, "Hf": 0.33, "Tb": 0.02, "Tm": 0.09}, "threshold_shift_V": -0.738, "largest_force_left_eV_per_angstrom": 0.118, "dopants": {"Tb": {"effective_coordination_number": 5.24, "oxygen_bond_angstrom": 2.282, "share_of_its_oxygens_on_Si": 0.47, "share_of_its_oxygens_on_Hf": 0.59}, "Tm": {"effective_coordination_number": 5.13, "oxygen_bond_angstrom": 2.229, "share_of_its_oxygens_on_Si": 0.33, "share_of_its_oxygens_on_Hf": 0.67}}, "Si_O_Si_bridges": 42, "oxygens_on_one_Si": 12, "O_O_bonds": 0}, "structure_from_the_learned_potentials": {"cell_angstrom": [10.5, 10.5, 29.0], "elements": "O O Si O O O O Si Si O O Si O O O Si O O Si Si Si O O Si O O O Si O O Si Si O O O O O Si Si O O O Si Si O O Si O O Si O O O O O O O O O Si O Si Si O O O O Si Si O O Si O Hf O Hf O Hf Hf O O Hf Hf O O O O Hf O O O O O O O Hf O Hf O Hf O Hf O O Hf O O Hf O O O Hf O Hf O O O O O Hf O O O Hf O O O O Hf Hf O Hf Hf Hf O O O Hf O O O O O Hf O Tb O O O O Tm O O O Tb O Tb O Tm O O Tm Tm Tb", "tags": "01110100010100111001001000001100110001001010111011101010000110101111011111221112112122221122211211111212211122222222111112111212122112122221122211111111111111111111", "positions_angstrom": [[2.293, 9.936, 7.067], [7.754, 0.509, 9.898], [4.862, 7.3, 11.434], [9.626, 6.227, 12.063], [10.026, 10.475, 7.272], [8.187, 5.809, 9.955], [7.614, 9.796, 5.964], [3.198, 8.731, 6.473], [0.568, 2.601, 8.54], [0.064, 7.985, 14.059], [9.346, 1.275, 5.176], [0.327, 9.545, 14.364], [1.461, 1.271, 8.548], [9.196, 4.045, 5.307], [6.204, 0.294, 13.04], [4.114, 4.937, 9.948], [5.066, 6.362, 12.744], [6.15, 9.936, 8.119], [1.002, 10.329, 7.967], [6.633, 6.051, 9.62], [3.392, 6.002, 7.349], [3.493, 7.612, 7.626], [6.166, 7.368, 10.461], [0.441, 7.893, 5.673], [5.853, 1.203, 6.158], [0.282, 7.858, 7.314], [1.754, 5.787, 7.416], [6.083, 5.442, 6.615], [3.719, 6.463, 10.554], [5.2, 0.343, 10.517], [0.398, 6.431, 8.125], [9.341, 2.633, 6.096], [5.727, 4.814, 10.19], [3.345, 3.891, 10.879], [2.081, 8.043, 5.401], [0.166, 2.857, 6.998], [4.703, 9.292, 5.991], [1.784, 3.464, 11.026], [6.062, 10.117, 6.503], [10.09, 9.16, 5.091], [1.702, 1.905, 11.507], [6.029, 2.026, 8.618], [2.115, 1.165, 12.894], [9.2, 10.286, 5.867], [0.903, 9.398, 9.265], [1.276, 3.703, 9.475], [0.097, 9.188, 10.641], [9.614, 5.577, 7.529], [9.994, 0.123, 11.13], [4.998, 10.377, 12.069], [9.721, 2.253, 9.466], [6.267, 6.156, 8.058], [4.619, 9.872, 18.024], [4.55, 5.86, 6.148], [1.078, 8.361, 11.583], [10.116, 6.56, 5.161], [7.469, 5.895, 5.841], [5.995, 3.833, 6.618], [8.076, 2.392, 7.076], [6.261, 0.558, 9.313], [4.532, 8.79, 11.959], [9.087, 5.544, 5.952], [9.004, 1.286, 10.557], [3.85, 4.76, 8.319], [9.216, 8.296, 10.373], [0.964, 4.363, 12.093], [7.262, 5.02, 13.58], [9.4, 6.714, 10.563], [6.465, 2.39, 7.101], [8.502, 2.146, 11.852], [0.279, 6.369, 9.709], [5.614, 5.074, 13.577], [9.759, 5.951, 18.138], [9.408, 7.899, 19.188], [4.672, 0.563, 21.899], [8.164, 1.825, 23.478], [1.062, 9.42, 15.815], [1.297, 0.733, 19.827], [4.654, 0.498, 19.601], [6.41, 2.976, 23.907], [7.741, 2.763, 19.26], [10.175, 0.053, 16.912], [9.91, 4.411, 22.376], [6.554, 2.007, 15.41], [4.671, 5.813, 21.894], [9.917, 0.534, 23.852], [1.16, 0.568, 21.895], [4.666, 7.072, 23.475], [2.218, 2.222, 14.099], [4.437, 5.0, 17.92], [9.919, 8.226, 23.905], [8.167, 8.541, 22.092], [4.668, 8.54, 22.087], [9.481, 8.594, 17.41], [9.447, 10.36, 14.802], [4.664, 1.825, 23.478], [7.571, 6.96, 19.15], [3.3, 3.323, 18.087], [4.569, 7.526, 19.269], [4.69, 5.704, 19.824], [6.362, 4.719, 20.225], [1.161, 1.826, 23.477], [4.976, 3.669, 13.2], [1.16, 3.292, 22.085], [1.163, 7.076, 23.472], [2.909, 1.84, 19.443], [9.891, 4.586, 20.235], [8.384, 0.947, 19.837], [6.42, 0.535, 23.85], [4.663, 3.287, 22.083], [2.913, 5.783, 23.837], [9.916, 9.663, 22.379], [8.159, 5.818, 21.895], [2.912, 4.406, 22.373], [8.161, 3.291, 22.087], [1.155, 5.816, 21.892], [2.916, 4.71, 20.077], [5.187, 2.098, 18.265], [7.263, 7.238, 16.249], [6.955, 2.308, 17.381], [3.432, 3.304, 16.109], [2.914, 8.223, 23.903], [2.976, 9.84, 20.236], [7.648, 5.509, 15.623], [1.486, 4.084, 17.812], [6.414, 5.783, 23.851], [0.815, 7.436, 19.612], [6.414, 8.225, 23.909], [3.564, 5.919, 16.197], [6.419, 9.658, 22.381], [8.172, 0.568, 21.896], [0.988, 5.473, 19.294], [8.158, 4.9, 19.22], [6.412, 4.41, 22.378], [0.3, 1.837, 16.688], [9.911, 2.977, 23.905], [2.914, 0.534, 23.846], [8.165, 7.073, 23.479], [2.913, 2.975, 23.903], [3.703, 0.67, 12.782], [9.651, 9.708, 20.187], [1.166, 8.543, 22.081], [9.91, 5.784, 23.847], [2.917, 9.659, 22.378], [6.509, 10.327, 20.112], [0.239, 7.044, 16.185], [9.621, 5.399, 15.223], [7.513, 4.298, 17.255], [4.27, 7.669, 16.581], [9.458, 2.828, 14.297], [8.022, 1.24, 13.903], [10.172, 1.773, 19.75], [1.182, 10.095, 18.244], [5.374, 5.379, 15.174], [1.2, 6.621, 12.763], [2.033, 6.632, 17.521], [9.155, 4.12, 12.669], [2.024, 5.909, 14.861], [2.824, 8.54, 18.31], [1.172, 10.427, 13.302], [8.192, 0.672, 17.719], [4.455, 2.232, 14.522], [6.02, 8.156, 17.744], [0.814, 3.426, 15.484]]}, "structure_after_r2SCAN": {"cell_angstrom": [10.5, 10.5, 29.0], "elements": "O O Si O O O O Si Si O O Si O O O Si O O Si Si Si O O Si O O O Si O O Si Si O O O O O Si Si O O O Si Si O O Si O O Si O O O O O O O O O Si O Si Si O O O O Si Si O O Si O Hf O Hf O Hf Hf O O Hf Hf O O O O Hf O O O O O O O Hf O Hf O Hf O Hf O O Hf O O Hf O O O Hf O Hf O O O O O Hf O O O Hf O O O O Hf Hf O Hf Hf Hf O O O Hf O O O O O Hf O Tb O O O O Tm O O O Tb O Tb O Tm O O Tm Tm Tb", "tags": "01110100010100111001001000001100110001001010111011101010000110101111011111221112112122221122211211111212211122222222111112111212122112122221122211111111111111111111", "positions_angstrom": [[2.293, 9.936, 7.067], [7.801, 0.507, 9.847], [4.954, 7.275, 11.432], [9.735, 6.223, 12.06], [10.026, 10.475, 7.272], [8.239, 5.812, 9.957], [7.614, 9.796, 5.964], [3.198, 8.731, 6.473], [0.568, 2.601, 8.54], [0.211, 7.985, 14.006], [9.346, 1.275, 5.176], [0.507, 9.533, 14.299], [1.461, 1.271, 8.548], [9.196, 4.045, 5.307], [6.255, 0.306, 13.059], [4.18, 4.924, 9.937], [5.222, 6.33, 12.713], [6.15, 9.936, 8.119], [1.002, 10.329, 7.967], [6.691, 6.043, 9.606], [3.392, 6.002, 7.349], [3.493, 7.612, 7.626], [6.221, 7.368, 10.424], [0.441, 7.893, 5.673], [5.853, 1.203, 6.158], [0.282, 7.858, 7.314], [1.754, 5.787, 7.416], [6.083, 5.442, 6.615], [3.784, 6.435, 10.58], [5.27, 0.3, 10.512], [0.398, 6.431, 8.125], [9.341, 2.633, 6.096], [5.791, 4.798, 10.159], [3.438, 3.834, 10.832], [2.081, 8.043, 5.401], [0.166, 2.857, 6.998], [4.703, 9.292, 5.991], [1.874, 3.442, 10.979], [6.062, 10.117, 6.503], [10.09, 9.16, 5.091], [1.773, 1.882, 11.434], [6.029, 2.026, 8.618], [2.228, 1.175, 12.824], [9.2, 10.286, 5.867], [0.909, 9.39, 9.249], [1.314, 3.699, 9.452], [0.137, 9.189, 10.641], [9.614, 5.577, 7.529], [10.026, 0.126, 11.122], [5.088, 10.34, 12.06], [9.732, 2.276, 9.47], [6.267, 6.156, 8.058], [4.973, 9.956, 17.899], [4.55, 5.86, 6.148], [1.153, 8.377, 11.549], [10.116, 6.56, 5.161], [7.469, 5.895, 5.841], [5.995, 3.833, 6.618], [8.076, 2.392, 7.076], [6.296, 0.559, 9.3], [4.632, 8.754, 11.989], [9.087, 5.544, 5.952], [9.031, 1.278, 10.543], [3.85, 4.76, 8.319], [9.254, 8.295, 10.401], [1.095, 4.346, 12.066], [7.46, 5.023, 13.459], [9.45, 6.713, 10.579], [6.465, 2.39, 7.101], [8.537, 2.124, 11.841], [0.315, 6.371, 9.704], [5.82, 5.046, 13.52], [10.089, 6.014, 18.019], [9.726, 7.954, 19.124], [5.036, 0.645, 21.759], [8.528, 1.906, 23.338], [1.323, 9.419, 15.702], [1.644, 0.778, 19.69], [5.005, 0.573, 19.486], [6.774, 3.058, 23.767], [8.114, 2.839, 19.131], [10.479, 0.096, 16.833], [10.274, 4.492, 22.236], [6.772, 2.002, 15.35], [5.036, 5.894, 21.754], [10.281, 0.616, 23.712], [1.525, 0.65, 21.755], [5.03, 7.154, 23.335], [2.395, 2.246, 13.998], [4.737, 5.055, 17.771], [10.284, 8.307, 23.765], [8.532, 8.622, 21.952], [5.033, 8.621, 21.947], [9.763, 8.661, 17.36], [9.655, 10.351, 14.791], [5.029, 1.906, 23.338], [7.887, 7.02, 19.011], [3.621, 3.363, 17.951], [4.94, 7.577, 19.118], [5.049, 5.761, 19.677], [6.714, 4.777, 20.085], [1.526, 1.907, 23.337], [5.173, 3.646, 13.15], [1.525, 3.374, 21.945], [1.528, 7.157, 23.332], [3.244, 1.894, 19.317], [10.246, 4.657, 20.102], [8.734, 1.023, 19.708], [6.785, 0.616, 23.71], [5.028, 3.368, 21.943], [3.278, 5.865, 23.697], [10.281, 9.744, 22.239], [8.524, 5.9, 21.755], [3.277, 4.487, 22.233], [8.526, 3.373, 21.947], [1.52, 5.898, 21.752], [3.264, 4.787, 19.96], [5.542, 2.188, 18.213], [7.603, 7.282, 16.088], [7.271, 2.379, 17.277], [3.72, 3.19, 16.009], [3.278, 8.304, 23.763], [3.336, 9.899, 20.095], [7.912, 5.545, 15.478], [1.824, 4.175, 17.67], [6.779, 5.865, 23.711], [1.132, 7.502, 19.498], [6.778, 8.306, 23.769], [3.855, 6.032, 16.105], [6.784, 9.74, 22.241], [8.536, 0.649, 21.756], [1.349, 5.546, 19.185], [8.509, 4.955, 19.081], [6.777, 4.491, 22.238], [0.607, 1.876, 16.618], [10.276, 3.058, 23.765], [3.278, 0.615, 23.706], [8.53, 7.154, 23.339], [3.277, 3.056, 23.763], [3.791, 0.646, 12.705], [10.015, 9.787, 20.058], [1.531, 8.624, 21.941], [10.275, 5.866, 23.707], [3.282, 9.74, 22.238], [6.863, 10.381, 19.978], [0.498, 7.054, 16.12], [9.89, 5.389, 15.051], [7.826, 4.36, 17.122], [4.605, 7.76, 16.447], [9.613, 2.777, 14.274], [8.195, 1.197, 13.878], [10.529, 1.817, 19.577], [1.538, 10.145, 18.101], [5.641, 5.378, 15.112], [1.345, 6.604, 12.718], [2.362, 6.712, 17.43], [9.332, 4.073, 12.629], [2.289, 5.98, 14.794], [3.177, 8.621, 18.174], [1.288, 10.441, 13.217], [8.493, 0.728, 17.605], [4.682, 2.123, 14.408], [6.394, 8.25, 17.619], [1.075, 3.479, 15.397]]}, "notes_on_the_results": {"known_limit": "Where our DFT code holds a lanthanide's 4f shell in the core, it uses pslibrary's PAW files with an added f projector. That projector was set by agreement with VASP, so a repeat in VASP isn't wholly independent. "}, "run_times": ["melt and quench of 2 cells with the learned potential PET-MAD, 64 runs (164 atoms): 1,967 to 5,433 s each on 4 vCPUs (AMD EPYC, Intel Xeon).", "r²SCAN relaxation in our DFT code, 128 runs (164 atoms): 155 to 978 s each on 16 vCPUs (AMD EPYC, Intel Xeon).", "HSE06 single point in our DFT code, 4 runs (164 atoms): 608 to 1,750 s each on 16 vCPUs (AMD EPYC, Intel Xeon)."]}